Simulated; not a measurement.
{"material": "amorphous SiO₂/largely crystalline HfO₂ with an oxide layer of 75% Y and 25% W", "family": "dipole layers between amorphous silica and largely crystalline hafnia", "design": {"dopant": "Y", "codopant": "W", "share": 25}, "added_cations_1e14_per_cm2": {"W": 1.81, "Y": 5.44}, "method": "Learned potentials made this structure. NEP89 quenched the two films, and PET-MAD relaxed them, and then, with every mass set to 25 u, melted the middle of the stack at 5000 K, held it at 3200 K for 4.5 ps, cooled it to 1400 K in 9 ps and then to 100 K, and relaxed it. r²SCAN at 500 eV (PAW, Γ point, dipole correction) then relaxed it for up to 12 steps, towards 0.12 eV/Å. Atoms tagged 0 stayed where the potentials put them, and those tagged 2 moved as one body. The undoped stacks' and crystalline oxides' values were calculated beforehand in the DFT code, with the same PAW files. A threshold shift is the vacuum step of a blank, which is the same stack with a layer of HfO₂, less this stack's.", "check_against_measurements": "This method missed its check: for six elements, differences between mean shifts were 0.32 V off, where 0.25 was allowed and predicting no change gives 0.44. That supports a large change's direction, and not its size. The other quantities are unchecked. No measured shift was compared for W. Measured with Y alone, in other stacks: −0.14 V for 0.1 nm of its oxide, and −0.22 V for 0.7 nm (Zheng et al., IEEE Transactions on Electron Devices, 2022).", "limits": "There is no silicon channel, gate metal or fixed charge, and the layer was put at the interface by hand. The potentials have no explicit long-range electrostatics. PET-MAD's energies favour large dipoles more than r²SCAN's do, so it probably exaggerates differences between layers. The slab's free faces can set its gap. The melt's height is fixed by an assumed volume for each oxide, which the added thickness mostly repeats.", "note": "This is one small glass. Its step scatters from glass to glass by 0.6 to 1.2 V, depending on the layer, so only the mean of many is a prediction. A state's shares are as the DFT code divides it among the atoms, and another division would give other shares.", "zero_of_the_shifts": "The blank only adds HfO₂ to HfO₂, which should shift nothing, yet its vacuum step lies 0.26 ± 0.05 V from that of the stack with no layer, for an unknown cause. So the zero of these shifts is unsure by about that much, and those from the blank were mostly more negative than the measured ones.", "threshold_shift_of_all_cells_V": {"mean": -0.401, "standard_error": 0.072, "cells": 128, "mean_from_the_stack_with_no_layer": -0.137}, "r2SCAN": {"vacuum_step_hafnia_less_silica_eV": -0.41, "slab_gap_eV": 3.085, "highest_filled_state_shares": {"O": 0.95, "Si": 0.0, "Hf": 0.05, "Y": 0.0, "W": 0.0}, "lowest_empty_state_shares": {"O": 0.41, "Si": 0.02, "Hf": 0.0, "Y": 0.01, "W": 0.56}, "threshold_shift_V": -1.135, "largest_force_left_eV_per_angstrom": 0.11, "dopants": {"W": {"effective_coordination_number": 4.18, "oxygen_bond_angstrom": 1.822, "share_of_its_oxygens_on_Si": 0.4, "share_of_its_oxygens_on_Hf": 0.3}, "Y": {"effective_coordination_number": 5.52, "oxygen_bond_angstrom": 2.285, "share_of_its_oxygens_on_Si": 0.33, "share_of_its_oxygens_on_Hf": 0.63}}, "Si_O_Si_bridges": 40, "oxygens_on_one_Si": 15, "O_O_bonds": 0}, "structure_from_the_learned_potentials": {"cell_angstrom": [10.5, 10.5, 30.0], "elements": "O Si Si Si O O O Si O O O O O O O Si O O Si Si O O Si O O Si O O Si O Si O Si O Si O O O Si O O O O O Si Si O O O Si O O O O Si O O Si O O O O O Si O Si O Si Si Si O O O O O Hf O Hf O O Hf Hf Hf Hf Hf O O O Hf O O O O Hf O Hf O O O O O O O O O O O O O Hf O Hf Hf O Hf Hf O O O O Hf Hf O O O Hf O O Hf O Hf Hf Hf O O O Hf O O O O Hf O O Y O O O O O O O O Y O Y O O Y O W O O Y O W Y", "tags": "11101010011010101100010010001110100001111110111101101010100001010011101011112111111121212122222122121222122212212221111121112221112222112212212111111111111111111111111", "positions_angstrom": [[5.626, 8.297, 15.828], [5.974, 8.458, 10.401], [2.636, 8.505, 18.202], [6.634, 8.382, 7.66], [1.108, 5.17, 12.918], [3.826, 2.789, 8.974], [8.952, 9.785, 13.042], [9.465, 2.589, 8.427], [0.504, 2.255, 7.963], [4.19, 4.91, 16.374], [1.742, 8.462, 9.856], [0.215, 10.23, 7.921], [3.214, 2.15, 11.412], [9.564, 5.928, 6.24], [2.764, 7.299, 12.019], [0.152, 10.073, 6.285], [9.74, 2.506, 12.913], [4.411, 8.832, 10.379], [8.408, 1.641, 5.99], [4.251, 2.934, 7.435], [5.741, 6.997, 7.661], [2.73, 9.966, 11.756], [5.97, 5.375, 7.582], [7.142, 5.053, 6.518], [7.017, 5.008, 11.627], [5.689, 0.572, 6.252], [8.088, 7.968, 7.116], [10.138, 7.206, 8.55], [8.974, 2.821, 11.537], [3.134, 3.745, 14.262], [5.899, 5.253, 10.489], [8.391, 1.663, 7.625], [3.344, 3.409, 10.416], [6.766, 9.087, 9.102], [2.854, 0.858, 6.298], [1.548, 0.157, 5.626], [4.211, 0.313, 5.582], [1.276, 0.936, 10.156], [0.245, 7.83, 9.908], [8.648, 7.097, 12.336], [4.473, 4.526, 10.828], [6.978, 8.963, 11.587], [1.804, 4.15, 10.539], [4.683, 4.481, 7.135], [4.208, 4.799, 14.757], [2.924, 8.564, 11.022], [5.866, 6.851, 10.447], [9.421, 2.435, 10.038], [3.076, 2.492, 6.373], [8.32, 5.539, 12.384], [0.445, 6.477, 10.762], [6.43, 4.784, 9.018], [9.634, 8.76, 10.663], [9.149, 4.119, 8.031], [7.172, 4.61, 15.013], [2.651, 0.53, 7.908], [4.532, 1.114, 16.634], [9.586, 7.378, 7.017], [9.504, 0.503, 5.592], [8.792, 3.213, 5.592], [6.974, 1.133, 5.402], [9.515, 4.574, 11.51], [6.045, 9.573, 6.747], [2.107, 0.927, 11.593], [5.433, 1.809, 7.289], [8.686, 4.574, 6.537], [1.348, 1.144, 12.97], [8.566, 8.696, 11.91], [0.716, 5.051, 11.334], [1.196, 0.878, 8.542], [7.487, 2.358, 11.826], [10.424, 8.464, 6.12], [7.727, 5.028, 20.18], [3.472, 8.739, 19.584], [2.624, 3.238, 18.078], [5.47, 5.178, 17.809], [10.255, 1.237, 22.783], [3.116, 3.239, 20.112], [6.239, 6.924, 18.334], [4.466, 4.913, 19.561], [2.679, 1.274, 17.516], [9.732, 5.009, 20.451], [10.324, 8.241, 19.843], [6.873, 7.194, 20.204], [6.755, 5.016, 24.172], [1.462, 2.29, 20.95], [5.006, 8.968, 24.536], [1.961, 4.955, 20.164], [5.006, 7.6, 23.066], [3.25, 9.514, 17.07], [3.25, 3.765, 22.586], [6.754, 6.483, 22.777], [10.258, 3.765, 22.589], [10.254, 5.014, 24.174], [3.252, 1.236, 22.78], [7.81, 10.22, 19.111], [5.002, 3.718, 24.536], [1.507, 8.964, 24.538], [3.369, 1.161, 19.385], [10.254, 6.484, 22.781], [4.92, 2.559, 20.984], [1.507, 3.718, 24.548], [1.504, 0.907, 24.598], [8.504, 0.911, 24.597], [6.391, 1.158, 19.486], [8.501, 6.162, 24.595], [6.762, 3.763, 22.588], [5.006, 0.909, 24.59], [5.021, 7.124, 21.013], [5.005, 2.35, 23.065], [6.762, 9.013, 22.582], [10.121, 1.973, 16.886], [1.504, 7.599, 23.063], [1.503, 6.161, 24.595], [8.505, 7.601, 23.064], [7.5, 7.97, 16.789], [0.77, 1.177, 18.378], [7.47, 3.06, 15.409], [0.219, 3.709, 16.212], [1.446, 7.546, 20.922], [10.255, 10.261, 24.169], [10.274, 1.679, 20.056], [10.214, 3.603, 19.16], [7.002, 9.945, 17.276], [3.256, 6.485, 22.781], [6.757, 10.264, 24.168], [10.257, 9.014, 22.582], [9.615, 10.21, 20.121], [6.732, 3.101, 20.242], [8.744, 7.336, 20.988], [1.504, 2.352, 23.072], [8.507, 2.354, 23.07], [3.254, 10.261, 24.167], [8.51, 3.719, 24.547], [6.402, 3.496, 18.242], [10.325, 6.262, 19.069], [3.254, 5.013, 24.172], [6.758, 1.235, 22.778], [9.18, 0.949, 15.458], [5.006, 6.161, 24.598], [8.508, 8.968, 24.539], [3.185, 6.612, 20.27], [3.254, 9.013, 22.581], [3.818, 6.334, 14.194], [6.689, 1.669, 16.973], [7.082, 5.662, 16.259], [9.013, 8.364, 15.686], [1.28, 8.222, 13.95], [8.301, 5.062, 13.909], [6.404, 9.14, 20.034], [1.514, 6.069, 15.42], [8.526, 2.431, 20.931], [3.714, 9.753, 14.361], [1.282, 5.034, 17.719], [1.05, 8.797, 18.332], [4.632, 10.378, 20.521], [8.494, 8.267, 18.607], [1.314, 1.203, 15.878], [10.393, 9.735, 14.767], [5.728, 4.575, 14.245], [2.035, 6.635, 13.821], [8.651, 1.506, 18.239], [6.18, 0.389, 14.856], [1.179, 2.889, 14.205], [2.791, 6.841, 18.188], [4.821, 9.911, 15.631], [7.855, 1.323, 13.714]]}, "structure_after_r2SCAN": {"cell_angstrom": [10.5, 10.5, 30.0], "elements": "O Si Si Si O O O Si O O O O O O O Si O O Si Si O O Si O O Si O O Si O Si O Si O Si O O O Si O O O O O Si Si O O O Si O O O O Si O O Si O O O O O Si O Si O Si Si Si O O O O O Hf O Hf O O Hf Hf Hf Hf Hf O O O Hf O O O O Hf O Hf O O O O O O O O O O O O O Hf O Hf Hf O Hf Hf O O O O Hf Hf O O O Hf O O Hf O Hf Hf Hf O O O Hf O O O O Hf O O Y O O O O O O O O Y O Y O O Y O W O O Y O W Y", "tags": "11101010011010101100010010001110100001111110111101101010100001010011101011112111111121212122222122121222122212212221111121112221112222112212212111111111111111111111111", "positions_angstrom": [[6.179, 7.994, 15.624], [6.079, 8.425, 10.433], [3.21, 8.175, 18.044], [6.634, 8.382, 7.66], [1.301, 5.14, 12.893], [3.826, 2.789, 8.974], [9.215, 9.694, 12.997], [9.465, 2.589, 8.427], [0.504, 2.255, 7.963], [4.606, 4.672, 16.236], [1.879, 8.361, 9.755], [0.215, 10.23, 7.921], [3.195, 2.076, 11.432], [9.564, 5.928, 6.24], [2.936, 7.165, 11.917], [0.152, 10.073, 6.285], [10.119, 2.504, 12.775], [4.523, 8.807, 10.368], [8.408, 1.641, 5.99], [4.251, 2.934, 7.435], [5.741, 6.997, 7.661], [2.768, 9.841, 11.683], [5.97, 5.375, 7.582], [7.142, 5.053, 6.518], [7.188, 4.958, 11.546], [5.689, 0.572, 6.252], [8.088, 7.968, 7.116], [10.138, 7.206, 8.55], [9.186, 2.831, 11.527], [3.453, 3.65, 14.077], [5.975, 5.215, 10.518], [8.391, 1.663, 7.625], [3.417, 3.351, 10.45], [6.766, 9.087, 9.102], [2.854, 0.858, 6.298], [1.548, 0.157, 5.626], [4.211, 0.313, 5.582], [1.284, 0.878, 10.16], [0.362, 7.787, 9.864], [8.786, 7.053, 12.282], [4.593, 4.414, 10.892], [7.14, 8.934, 11.569], [1.92, 4.126, 10.514], [4.683, 4.481, 7.135], [4.564, 4.645, 14.62], [3.04, 8.456, 10.95], [5.941, 6.817, 10.512], [9.457, 2.392, 10.009], [3.076, 2.492, 6.373], [8.489, 5.494, 12.292], [0.57, 6.451, 10.733], [6.43, 4.784, 9.018], [9.789, 8.741, 10.63], [9.149, 4.119, 8.031], [7.502, 4.395, 14.858], [2.651, 0.53, 7.908], [5.038, 0.79, 16.508], [9.586, 7.378, 7.017], [9.504, 0.503, 5.592], [8.792, 3.213, 5.592], [6.974, 1.133, 5.402], [9.681, 4.559, 11.419], [6.045, 9.573, 6.747], [2.135, 0.796, 11.582], [5.433, 1.809, 7.289], [8.686, 4.574, 6.537], [1.443, 0.86, 13.026], [8.729, 8.649, 11.875], [0.87, 5.043, 11.33], [1.196, 0.878, 8.542], [7.731, 2.375, 11.941], [10.424, 8.464, 6.12], [8.327, 4.656, 20.021], [4.053, 8.419, 19.417], [3.136, 2.92, 17.925], [5.956, 4.887, 17.655], [10.843, 0.836, 22.617], [3.678, 2.91, 19.968], [6.748, 6.602, 18.217], [4.965, 4.588, 19.407], [3.201, 0.985, 17.379], [10.334, 4.695, 20.28], [10.896, 7.91, 19.695], [7.456, 6.88, 20.043], [7.343, 4.615, 24.005], [2.052, 1.922, 20.805], [5.594, 8.567, 24.37], [2.492, 4.621, 20.038], [5.595, 7.199, 22.899], [3.805, 9.149, 16.872], [3.839, 3.365, 22.419], [7.343, 6.083, 22.611], [10.846, 3.365, 22.422], [10.843, 4.614, 24.008], [3.841, 0.836, 22.614], [8.362, 9.896, 18.958], [5.59, 3.318, 24.37], [2.096, 8.564, 24.371], [3.926, 0.85, 19.227], [10.842, 6.084, 22.615], [5.497, 2.215, 20.819], [2.095, 3.317, 24.382], [2.092, 0.507, 24.432], [9.093, 0.51, 24.431], [6.921, 0.827, 19.289], [9.089, 5.762, 24.429], [7.35, 3.363, 22.422], [5.594, 0.508, 24.424], [5.606, 6.761, 20.846], [5.594, 1.949, 22.898], [7.35, 8.612, 22.416], [10.662, 1.782, 16.882], [2.092, 7.199, 22.896], [2.092, 5.76, 24.429], [9.094, 7.201, 22.897], [8.035, 7.69, 16.626], [1.309, 0.821, 18.274], [7.766, 2.851, 15.25], [0.69, 3.513, 16.102], [2.006, 7.191, 20.758], [10.843, 9.861, 24.002], [10.847, 1.31, 19.97], [10.768, 3.226, 19.007], [7.511, 9.621, 17.149], [3.845, 6.085, 22.615], [7.345, 9.864, 24.001], [10.845, 8.613, 22.415], [10.177, 9.852, 19.968], [7.314, 2.758, 20.081], [9.354, 6.936, 20.817], [2.092, 1.952, 22.906], [9.095, 1.953, 22.904], [3.842, 9.86, 24.001], [9.098, 3.319, 24.38], [6.901, 3.208, 18.098], [10.889, 5.93, 18.877], [3.842, 4.613, 24.006], [7.347, 0.835, 22.611], [9.623, 0.878, 15.41], [5.595, 5.761, 24.432], [9.096, 8.567, 24.372], [3.761, 6.279, 20.119], [3.842, 8.612, 22.414], [4.191, 6.195, 14.07], [7.206, 1.365, 16.86], [7.496, 5.409, 16.125], [9.506, 8.206, 15.532], [1.776, 8.112, 14.063], [8.608, 4.929, 13.778], [6.981, 8.825, 19.912], [1.941, 5.85, 15.372], [9.071, 2.014, 20.781], [4.307, 9.466, 14.142], [1.86, 4.775, 17.563], [1.631, 8.474, 18.202], [5.199, 10.064, 20.358], [9.031, 7.928, 18.46], [1.788, 1.028, 15.781], [10.84, 9.703, 14.603], [6.069, 4.425, 14.08], [2.399, 6.501, 13.792], [9.171, 1.19, 18.142], [6.694, 0.12, 14.776], [1.5, 2.764, 14.13], [3.374, 6.517, 18.032], [5.337, 9.593, 15.482], [8.237, 1.199, 13.672]]}, "run_times": ["melt and quench of 2 cells with the learned potential PET-MAD, 64 runs (167 atoms): 2,083 to 6,681 s each on 4 vCPUs (AMD EPYC, Intel Xeon).", "r²SCAN relaxation, 128 runs (167 atoms): 107 to 625 s each on 16 vCPUs (AMD EPYC, Intel Xeon).", "HSE06 single point, 4 runs (167 atoms): 434 to 575 s each on 16 vCPUs (AMD EPYC)."]}